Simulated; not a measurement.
{"formula": "Ta2RuRh", "space_group": "I4/mmm", "property": "Bader charges", "method": {"name": "r²SCAN, with Bader's analysis of the density", "program": "our DFT code", "known_error": "In our tests on over 100 crystals, our DFT code's and VASP's mean charges of an element differed by 0.01 e in the median, and by about 0.3 e at most, in perchlorates, where our DFT code's match a calculation with all the electrons."}, "notes": ["A Bader charge is not an oxidation state: in a salt it's usually smaller, and in an alloy it also counts how the atoms share the space.", "Our own script averages the atoms' charges, and gives any maximum of the density on a bond between two like atoms of a non-metal or metalloid to those atoms.", "Electrons between the atoms, as in an electride, count as an atom's unless the density has a maximum there.", "The values leave out spin–orbit coupling."], "structure": {"cell": {"a": 4.165, "c": 7.248}, "sites": [["Ta", "4d", 0, 0.5, 0.25], ["Ru", "2a", 0, 0, 0], ["Rh", "2b", 0, 0, 0.5]], "relaxed_in": "r²SCAN", "starting_structure": "a calculated one from the Alexandria database"}, "values": {"mean_charges_e": {"Ta": 1.15, "Ru": -1.13, "Rh": -1.18}, "mean_basin_volumes_Å3": {"Ta": 13.7, "Ru": 18.0, "Rh": 17.6}}, "ground_state": {"method": "r²SCAN", "program": "our DFT code", "energy_above_hull_meV_per_atom": 85, "magnetic_order": "none"}, "run_times": {"this_property": ["Our DFT code, r²SCAN single point with Bader charges (4 atoms, 3,456 k-points): 23 s on 4 vCPUs (AMD EPYC)."]}}